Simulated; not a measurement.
{"title": "The residual resistivity of AuAl (space group P2_1/m) with a long-range order of 0.00", "composition, at.%": {"Al": 50.0, "Au": 50.0}, "the perfect crystal": "AuAl (space group P2_1/m), P2_1/m (11)", "series": ["The residual resistivity of AuAl (space group P2_1/m) as it loses its order", "The residual resistivity of aluminides with a long-range order of about 0"], "method": "The Kubo–Greenwood formula, summed by our own script on the levels and velocities of plane-wave PAW DFT in VASP 6.6.1, in r²SCAN, PBEsol and LDA, all on structures that PBEsol relaxed at 400 eV on 2×2×2 k-points. Each method has one self-consistent run on each cell, on 8 other inequivalent k-points, at 400 eV, with a Gaussian smearing of 0.1 eV and the PBE PAW datasets Al and Au. The runs have no spin, and no moments were tried. A periodic cell conducts perfectly by itself, so each one's conductivity, as a mean over directions, was summed with an added scattering rate η of 0.1 to 0.5 eV (a Lorentzian's half width), and fitted to 1/(ρ + aη) + cη. The result is the cells' mean ρ, and the extrapolation is our own. The atoms are at rest, so it leaves out phonons, as well as grain boundaries, surfaces, spin–orbit coupling and localisation beyond the cell.", "structures found by": "Three supercells of different shapes each had 100 Al and 100 Au sites. In each, 50 random atoms of each element swapped places. The long-range order is 1 less the shares of each element's sites that hold the other, so that 0 is random. Each cell was shaken and relaxed on the learned potential PET-MAD, and PBEsol then relaxed its atoms and its cell. The disorder is frozen in, and wasn't annealed. We didn't calculate whether the crystal would hold so much, or would hold it in this form, so a real film may instead have other defects, clusters or a second phase.", "our tests": "We compared about 680 of our results with about 3 defects for each 100 sites, in PBEsol, with the dilute limit by another method and program, which they needn't match exactly. In hosts with ample carriers, about 530 defects with no spin gave a median of 0.99 times that limit, with four fifths between 0.78 and 1.22 times, and all between 0.3 and 2.5. Another 70 weak scatterers, whose limit is under 5 µΩ·cm, gave 0.8 to 2.3 times, and 34 that were run with spin 0.2 to 1.9. In semimetals and other hosts with few carriers, 46 gave 0.1 to 3.3 times. That leaves out the cases that we call unresolved and ten whose guests lay in another place, and no larger amount was compared. The functionals share these errors, so their spread is no bound on them.", "lab check": "This method narrowly passed its lab check on crystals. r²SCAN (or PBEsol, for three with moments) was off by a factor of 1.32 on average, where our limit for passing is 1.35, against the measured residual resistivities of 21 crystals with 2 to 26% of vacancies or solutes. It gave 0.6 to 1.3 times the measured value, but 3.5 times for one nitride whose perfect crystal is unstable. It put in the right order all ten pairs that differ only in amount, and whose measured values differ by over 20%. None had interstitials or exchanged atoms, and none was of NiAl, TiN, Ru, Mo, Rh or Ir.", "doubts": ["Some of these results are doubtful; see the notes after them."], "results": {"r²SCAN": {"the residual resistivity, in µΩ·cm": 94.6, "the same from each cell alone, µΩ·cm": [94.5, 98.6, 90.8], "the same from η of 0.2 to 0.6 eV, µΩ·cm": 96.7, "states at the Fermi level, per eV and atom": 0.27, "the perfect crystal's states there": 0.23, "energy over the perfect crystal, eV per atom": 0.148}, "PBEsol": {"the residual resistivity, in µΩ·cm": 88.1, "the same from each cell alone, µΩ·cm": [87.9, 90.9, 85.4], "the same from η of 0.2 to 0.6 eV, µΩ·cm": 89.9, "states at the Fermi level, per eV and atom": 0.29, "the perfect crystal's states there": 0.24, "energy over the perfect crystal, eV per atom": 0.147}, "LDA": {"the residual resistivity, in µΩ·cm": 87.2, "the same from each cell alone, µΩ·cm": [87.2, 89.7, 84.7], "the same from η of 0.2 to 0.6 eV, µΩ·cm": 89.1, "states at the Fermi level, per eV and atom": 0.29, "the perfect crystal's states there": 0.24, "energy over the perfect crystal, eV per atom": 0.156}}, "the methods' range, as % of their mean": 8, "each element's rough share of the states at the Fermi level within the atoms' spheres, in r²SCAN, %": {"Al": 26, "Au": 74}, "the relaxed cells, in PBEsol": {"density, g/cm³": 10.7, "the perfect crystal's density, g/cm³": 11.0, "swelling over the perfect crystal with as many sites, % by volume (unsure by 0.5 points or more)": 2.3, "rms move of the atoms from their sites, Å": 1.13, "shortest and typical distance from an atom of the first element to the nearest of the second, Å": {"Al–Al": [2.6, 2.81], "Al–Au": [2.44, 2.55], "Au–Au": [2.71, 2.82]}}, "the first cell": {"vectors, Å": [[-7.623, -2.849, 13.269], [-6.93, 12.962, 0.489], [-12.678, -6.278, -6.153]], "atoms, Å": [["Al", -7.67, -0.24, -0.54], ["Al", -12.74, -2.84, -4.92], ["Al", -10.53, -1.11, -1.7], ["Al", -16.04, -5.03, 9.29], ["Al", -7.57, 3.26, -0.5], ["Al", -11.02, 1.35, 0.13], ["Al", -11.45, 2.53, -2.33], ["Al", -19.14, 1.68, 1.9], ["Al", -17.43, 4.12, 2.59], ["Al", -17.64, 1.27, 4.93], ["Al", -15.87, 1.56, 2.01], ["Al", -8.33, 6.61, -0.9], ["Al", -20.03, 1.57, 7.76], ["Al", -17.27, 3.06, 9.32], ["Al", -10.76, 5.77, 0.39], ["Al", -15.83, 1.24, 7.11], ["Al", -12.09, 5.63, -1.85], ["Al", -15.09, 1.76, 10.32], ["Al", -14.63, 5.84, 5.12], ["Al", -15.03, 3.41, 3.97], ["Al", -19.61, 4.51, 8.88], ["Al", -17.67, 7.11, 9.49], ["Al", -10.56, 9.67, -0.34], ["Al", -15.82, 4.16, 7.25], ["Al", -12.72, 9.07, -2.36], ["Al", -15.3, 4.95, 9.8], ["Al", -14.73, 9.15, 5.49], ["Al", -19.48, 7.1, 1.81], ["Al", -11.5, -4.21, 6.24], ["Al", -12.64, -4.17, 3.62], ["Al", -14.5, 9.1, 12.07], ["Al", -13.61, -5.7, 7.79], ["Al", -15.88, 7.02, 7.4], ["Al", -12.75, -4.16, 10.28], ["Al", -7.32, -0.28, 6.3], ["Al", -13.43, -3.05, 0.85], ["Al", -9.69, -0.64, 1.99], ["Al", -10.22, -2.78, 3.97], ["Al", -12.46, 0.38, 6.22], ["Al", -12.72, -0.61, 3.03], ["Al", -13.25, -2.16, 7.95], ["Al", -10.74, -1.09, 11.61], ["Al", -10.1, -1.73, 6.64], ["Al", -13.53, -0.64, 10.79], ["Al", -8.88, -1.78, 9.58], ["Al", -8.01, 2.32, 5.6], ["Al", -9.81, 2.2, 3.5], ["Al", -11.08, 3.31, 6.13], ["Al", -20.93, -3.59, 6.21], ["Al", -4.2, 5.48, -0.13], ["Al", -12.91, 3.17, 8.86], ["Al", -19.64, -0.34, -0.25], ["Al", -11.1, 5.35, 8.25], ["Al", -8.65, 4.2, 1.76], ["Al", -12.2, 6.95, 4.32], ["Al", -21.2, -0.56, 6.22], ["Al", -10.43, 10.02, 2.49], ["Al", -10.43, 8.44, 6.03], ["Al", -12.34, 10.32, 6.76], ["Al", -8.53, 7.01, 3.8], ["Al", -13.26, 7.96, 7.91], ["Al", -10.87, 8.63, 8.99], ["Al", -24.45, 3.32, 7.67], ["Al", -13.03, 10.15, 9.83], ["Al", -20.43, 0.74, 3.95], ["Al", -5.61, -1.04, 3.44], ["Al", -20.32, 4.47, 6.22], ["Al", -21.5, 4.51, 3.69], ["Al", -6.05, 1.17, 1.58], ["Al", -2.93, 0.46, 3.86], ["Al", -18.03, -4.57, 1.17], ["Al", -5.62, 1.79, 4.59], ["Al", -13.06, -4.48, -2.2], ["Al", -16.52, -4.03, 3.39], ["Al", -17.89, -6.27, 5.07], ["Al", -15.11, -5.28, 0.53], ["Al", -14.8, -6.02, 4.52], ["Al", -13.6, -1.02, -1.3], ["Al", -16.54, -0.86, -1.42], ["Al", -6.09, 4.63, 3.13], ["Al", -14.43, -1.33, 5.54], ["Al", -19.03, -1.98, 2.31], ["Al", -16.59, -0.9, 3.43], ["Al", -18.37, -1.55, 7.25], ["Al", -16.32, -2.5, 1.04], ["Al", -13.14, 3.18, -0.34], ["Al", -6.66, 7.99, 1.25], ["Al", -16.58, 2.73, -4.58], ["Al", -18.3, 2.31, -2.15], ["Al", -14.64, 1.02, -2.99], ["Al", -13.42, 6.01, 0.74], ["Al", -18.75, 4.68, -3.75], ["Al", -15.73, 3.71, -1.24], ["Al", -17.99, 5.37, -0.01], ["Al", -11.69, 5.3, 12.11], ["Al", -13.82, 3.97, -3.07], ["Al", -14.56, 8.6, 0.93], ["Al", -12.69, -5.83, -4.98], ["Al", -10.49, -4.44, -0.76], ["Al", -14.4, 6.79, -2.58], ["Au", -17.44, -2.85, 9.34], ["Au", -11.86, -1.0, 0.54], ["Au", -16.0, -5.67, 6.86], ["Au", -12.44, -0.6, -3.52], ["Au", -20.41, -0.76, 8.77], ["Au", -17.75, 0.52, 8.84], ["Au", -9.16, 1.52, -1.69], ["Au", -15.76, -1.22, 7.8], ["Au", -14.78, -2.74, 10.04], ["Au", -13.8, 2.75, 6.44], ["Au", -18.09, 2.93, 6.9], ["Au", -19.26, 3.09, 4.17], ["Au", -15.1, 0.93, 4.44], ["Au", -9.72, 4.52, -1.71], ["Au", -19.83, 4.31, 1.53], ["Au", -16.96, 6.65, 2.22], ["Au", -16.96, 4.8, 5.0], ["Au", -18.43, 6.09, 7.17], ["Au", -15.1, 4.11, 1.28], ["Au", -19.4, 6.2, 4.24], ["Au", -15.81, 6.56, 11.83], ["Au", -18.02, 4.98, 10.9], ["Au", -11.06, -3.64, 1.61], ["Au", -16.82, 7.65, 5.04], ["Au", -14.47, 7.61, 3.26], ["Au", -13.12, 4.82, 3.19], ["Au", -10.94, -3.33, 8.56], ["Au", -10.32, -3.73, 11.38], ["Au", -5.13, 0.16, -0.8], ["Au", -15.28, 8.37, 9.61], ["Au", -9.02, -2.26, 0.1], ["Au", -7.9, -2.41, 2.77], ["Au", -8.14, -1.38, 12.05], ["Au", -11.17, -0.59, 9.0], ["Au", -4.99, 2.94, -0.08], ["Au", -13.34, 1.47, 1.69], ["Au", -10.6, -0.32, 4.41], ["Au", -8.6, 1.61, 1.23], ["Au", -12.28, 2.15, 4.18], ["Au", -7.76, 0.39, 3.75], ["Au", -13.69, 0.64, 8.54], ["Au", -10.45, 2.89, 8.69], ["Au", -11.75, 1.5, 10.76], ["Au", -9.95, 0.86, 6.83], ["Au", -8.96, 0.93, 10.41], ["Au", -11.23, 3.41, 1.6], ["Au", -10.49, 5.74, 2.92], ["Au", -10.51, 5.84, 5.78], ["Au", -8.3, 4.41, 4.27], ["Au", -13.58, 5.48, 7.46], ["Au", -22.98, 0.17, 4.21], ["Au", -13.56, 3.63, 11.32], ["Au", -13.28, 7.06, 13.2], ["Au", -8.54, 4.38, 7.18], ["Au", -13.17, 6.37, 10.19], ["Au", -21.26, -2.12, 4.12], ["Au", -20.42, 2.17, -0.4], ["Au", -12.06, 8.17, 1.56], ["Au", -9.25, 7.78, 1.2], ["Au", -12.33, 9.43, 4.36], ["Au", -21.6, 2.12, 5.75], ["Au", -24.52, 2.44, 5.28], ["Au", -21.68, 0.84, 1.73], ["Au", -20.45, 6.21, -0.46], ["Au", -6.05, -2.51, -0.66], ["Au", -3.86, -0.43, 1.64], ["Au", -9.69, 10.72, 4.84], ["Au", -4.59, -0.26, 5.79], ["Au", -8.36, 11.27, 0.96], ["Au", -7.91, 9.42, 3.1], ["Au", -7.75, -2.55, 7.25], ["Au", -16.42, -6.38, 2.51], ["Au", -22.93, 4.77, 5.96], ["Au", -18.35, -7.21, 7.43], ["Au", -22.63, 4.27, 1.48], ["Au", -6.63, -0.42, 9.2], ["Au", -15.11, -3.15, -1.15], ["Au", -4.4, 2.81, 2.74], ["Au", -14.64, -4.44, -4.24], ["Au", -13.96, -3.86, 5.84], ["Au", -7.72, 1.87, 8.09], ["Au", -18.61, -4.24, 7.13], ["Au", -18.96, -3.97, 4.32], ["Au", -6.61, 5.43, 0.72], ["Au", -17.35, 0.44, -3.57], ["Au", -17.45, -0.21, 0.99], ["Au", -9.88, 0.87, 13.11], ["Au", -15.09, -1.47, -3.7], ["Au", -16.63, -2.78, 5.59], ["Au", -18.78, -0.99, 4.78], ["Au", -14.53, -2.44, 3.07], ["Au", -15.01, 1.07, -0.51], ["Au", -17.55, 2.78, 0.21], ["Au", -22.7, -2.01, 7.65], ["Au", -16.17, 4.92, -3.42], ["Au", -18.14, 6.7, -2.26], ["Au", -8.25, -3.94, -2.16], ["Au", -15.71, 6.48, -0.41], ["Au", -21.82, 3.39, 8.26], ["Au", -10.85, -3.33, -3.11]]}, "notes_on_the_results": {"doubts": ["Even with no defects, the shaken crystal's atoms ended 0.04 Å (rms) from the sites that another functional gave, so the host is unstable, or its structure depends on the functional. Its own distortion is in these values and in the perfect crystal's.", "In the relaxation up to 85% of a cell's atoms on sites moved by over 0.6 Å, so the lattice has partly rebuilt itself, and the name says only how it began.", "A cell changed its shape by 15%, which a film's surroundings might not allow.", "A relaxation stopped early, with forces of up to 0.14 eV/Å and pressures of up to 0.2 GPa."]}, "run_times": ["relaxations with the learned potential PET-MAD, and not DFT, 4 runs (200 atoms): 67 to 1,620 s each on 4 vCPUs (AMD EPYC, Intel Xeon).", "PBEsol relaxation, in VASP, 9 runs (200 atoms): 936 to 6,647 s each on 32 vCPUs (AMD EPYC, Intel Xeon).", "r²SCAN single point with optical matrix elements, in VASP, 6 runs (200 atoms): 1,342 to 3,232 s each on 32 vCPUs (AMD EPYC, Intel Xeon).", "PBEsol single point with optical matrix elements, in VASP, 6 runs (200 atoms): 1,072 to 2,571 s each on 32 vCPUs (AMD EPYC, Intel Xeon).", "LDA single point with optical matrix elements, in VASP, 6 runs (200 atoms): 1,144 to 2,000 s each on 32 vCPUs (AMD EPYC)."]}